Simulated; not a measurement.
{"formula": "NiCo5Te8", "space_group": "F-43m", "property": "magnetic ground state among collinear orders", "method": {"name": "r²SCAN", "program": "dft", "known_error": "On metals of V to Ni other than oxides and halides in our tests, it told rightly whether a magnet has a net moment or is an antiferromagnet in 82 of 96, made strong magnets' net moments 14% too large on average, and gave moments to 13 of 22 that have no magnetic order. Its competing phases and elements may have used any of our builds. Put on one zero, their energies agreed within 0.13 meV per atom in nine of ten, but about one magnetic run in fifty ended in another state."}, "notes": ["The moments are spins alone, and a site's is that within a sphere whose radius is about 0.4 of its atom's shortest bond.", "A label such as Co1 counts that element's sites, in the structure's order.", "The values with spin–orbit coupling rest on a further run, with no atom moved and the spins started along c. All the others leave it out.", "The polarisation is averaged over about 0.1 eV.", "Moments that are too large can reverse the polarisation's sign, as they do in iron.", "In our tests r²SCAN made most magnetic metals' net moments too large, a few by over half. A weak moment can be several times too large, and even a large one may not be real.", "r²SCAN puts the magnetic metals Cr, Fe and Co too low in energy beside many of their compounds, so this crystal's energy above the hull may be too high."], "caution": "Some of these results are doubtful; see the notes after them.", "structure": {"cell": {"a": 10.603}, "sites": [["Ni", "4a", 0, 0, 0], ["Co", "4c", 0.25, 0.25, 0.25], ["Co", "16e", 0.6256, 0.6256, 0.6256], ["Te", "16e", 0.385, 0.385, 0.385], ["Te", "16e", 0.8658, 0.8658, 0.8658]], "relaxed_in": "r²SCAN", "starting_structure": "a guess, made by putting other elements into another crystal's structure, and relaxing or resizing it with learned potentials"}, "values": {"magnetic_order": "ferromagnetic", "kind_of_order_is_decided_in_this_method": true, "net_moment_μB_per_formula_unit": 1.24, "magnetisation_T": 0.048, "site_moments_μB": {"Ni": -0.15, "Co1": 1.6}, "spin_polarisation_at_fermi_level_percent": 1, "with_spin_orbit": {"sizes_of_spin_moments_μB": {"Co": {"from": 0.0, "to": 1.62}}, "net_spin_moment_μB_per_formula_unit": 1.35}, "without_it_on_the_same_k_points": {"sizes_of_spin_moments_μB": {"Co": {"from": 0.01, "to": 1.58}}, "net_spin_moment_μB_per_formula_unit": 1.19}, "list_of_orders": [{"order": "parallel spins", "energy_meV_per_magnetic_atom": 0}, {"order": "spins opposed in 2/3 of the Co1–Co1 pairs at 7.50 Å", "energy_meV_per_magnetic_atom": 38}, {"order": "spins opposed in 1/4 of the Co1–Co1 pairs at 7.50 Å", "energy_meV_per_magnetic_atom": 39}, {"order": "spins opposed in half of the Co1–Co1 pairs at 7.50 Å", "energy_meV_per_magnetic_atom": 48}]}, "ground_state": {"method": "r²SCAN", "program": "dft", "energy_above_hull_meV_per_atom": 34}, "notes_on_the_results": {"notes": ["By their coarse meshes of k-points, the list's energies can be several meV off.", "This is the lowest state found from 14 collinear starts. The list's distances and energies, per magnetic atom, are from rougher runs with fewer k-points, on the structure relaxed from parallel spins. With the two compared states relaxed and with the full k-points, the best other state (spins opposed in half of the pairs at 7.50 Å) lies 27 meV per magnetic atom higher. The list leaves out the state without moments, which lies at +298. The atoms that count as magnetic here are 1/5 of the Co."]}}